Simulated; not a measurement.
{"defect": "a vacancy of O", "passivant": "2 F", "place": "0.3 Å into the Si₀.₇₅Ge₀.₂₅ from interface 1, strained Si₀.₇₅Ge₀.₂₅(001) under SiO₂", "stack": "SiO₂ on strained Si₀.₇₅Ge₀.₂₅(001)", "series": ["the passivants of one O vacancy (at O208, a vacancy of O) in a stack of SiO₂ on strained Si₀.₇₅Ge₀.₂₅(001), by the passivant", "2 F at the O vacancy of amorphous SiO₂ in a stack of SiO₂ on strained Si₀.₇₅Ge₀.₂₅(001), by its depth at interface 1, strained Si₀.₇₅Ge₀.₂₅(001) under SiO₂", "2 F, at the vacancy that O208 leaves in a stack of SiO₂ on Si(001) (model 3), and in stacks of the same bonding, by the channel's share of Ge"], "model": "The clean cell has 208 atoms and is 10.9 × 10.9 Å in the plane. It repeats 18 Å of Si₀.₇₅Ge₀.₂₅ and 12 Å of amorphous SiO₂, with no vacuum. In the plane the Si₀.₇₅Ge₀.₂₅ has r²SCAN's lattice constant of Si (a = 5.444 Å). The alloy is ordered, but its atoms that bond to the film's anions are all Si, and so are those that bear H. Its band edges are those of a 16-atom cell of another order, which in r²SCAN lay within 0.06 eV (about 10% of the gap) of the mean of six random 64-atom ones. The film is one small, fully bonded network of about 2.2 g/cm³, which stands in for the glass. The channel's atoms with one, two and three bonds to O number 2, 5 and 2 at interface 1, and 2, 5 and 0 at interface 2. The cell has the bonds of a model of SiO₂ on Si(001). That is one of 48 networks that were annealed by switching bonds under a model of springs, with six H atoms on chosen sorts of site. The learned potential PET-MAD relaxed the lowest, and r²SCAN chose among eight for a low energy, a clean gap, a small field in the channel and a usual density. The cell was aged until 47 anneals and pushes with PET-MAD proposed nothing that r²SCAN put 0.01 eV lower. r²SCAN then relaxed its atoms and its period. A real interface has many local structures, and this is only one. The disorder of so small a cell leaves a built-in field of about 0.5 V/nm in the film, in HSE06, which shifts its levels with depth. The alloy's order has two planes of pure Si and two of half Ge in turn, which a trend with depth will follow. The three planes beside interface 2 have no Ge.", "method": "Plane-wave PAW DFT in our DFT code, with waves that fade out about a cutoff of 510 eV and end at 561, the one k-point (¼, ¼, ¼) and 0.01 eV of Gaussian smearing. The meta-GGA r²SCAN and the screened hybrid HSE06 each relaxed all the atoms, at a fixed lattice. The learned potential PET-MAD, which knows no charge, relaxed 46 starts of the bare defect and 100 with the passivant, and proposed their forms. Rough neutral single points, and then the relaxed states' orbitals, suggested which charges could be stable with the Fermi level between about -1.6 and 2.5 eV on HSE06's scale below. No charge past ±4 was tried, nor past ±2 in a cell that differs from the clean one only by an O atom or an added H. r²SCAN relaxed the likeliest forms, and any that were built by rule, with the charge +2, +1 or 0 when bare and +2, +1, 0, −1 or −2 with the passivant. In each charge that the bare defect or the passivated one held, it also relaxed any new form among the lowest two that another learned potential found from those forms and 32 or more distortions. For the bare and the passivated defect that search had two rounds, whose starts and forms are counted together, repeats included. The second had more and other distortions, and handed up to twice as many forms to r²SCAN. HSE06 relaxed the lowest of them, and further starts. Each charge's lowest state was then solved again with a free spin and a search for lower electronic states. A charge counts only if it stays at the defect, and its periodic images are removed by this study's own solution of Komsa and Pasquarello's model for layered dielectrics. The single points are only of the charges that HSE06 holds. So small a cell can't show a shallow level. A layer's band edges are calculated apart, in the same functional on a k-mesh, and lined up by the potential at its inner atoms. They are the bulk material's, and lack a thin layer's confinement, though a monolayer's are those of the lone sheet. A crystal's have r²SCAN's shift from spin–orbit coupling, which nothing else has, and a glass's lie in the tails of its bands. No energy has vibrations or temperature.", "known_errors": "Against 10 measured activation energies of H₂'s reaction with dangling bonds and of the H's loss, with zero-point terms, HSE06 was 0.35 eV off on average (16% of their size). That missed our marks, but beat predicting no change between like cases. The others' mean misses were: HISS 0.36 eV (17%), r²SCAN 0.39 eV (18%). At the Si and Ge of a channel, its barriers counted from H₂ in the gas were on average 0.33 eV too low (21%), and its energies to free an H atom 0.48 eV too high (18%). Some of the measured barriers count from H₂ dissolved in the oxide, which could move that first error by 0.1 eV (6%) either way. Those are all in Si, SiGe, SiC or SiO₂, and no other material's, passivant's or step's energy was checked. r²SCAN's anharmonic X–H stretches were on average 2.6% from 12 measured ones, some of them on free surfaces. That failed our check, as it did no better between like cases than predicting no change. Against 10 measured levels of dangling bonds at Si and SiC under SiO₂, HSE06 was 0.58 eV off on average (28% of the gap). That failed our check, as it did no better between like cases than predicting no change. On Si its +1/0 levels were on average 0.31 eV too low (28%), and its 0/−1 levels 0.13 eV too high (12%). On SiC those of a C adatom over a second-layer C, which may not be the measured centre, were 2.01 eV too high (62%). Against 46 measured levels of main-group defects in bulk crystals, placed in the middle of such stacks' channels, HSE06 gave a value for 43, and was 0.13 eV off on average (7% of the gap). That missed our marks, but beat predicting no change between like cases. Against 24 measured levels of transition metals placed likewise, HSE06 was 0.18 eV off on average (13% of the gap). That passed our check. Against 9 measured levels in insulators, which are less surely assigned, HSE06 gave a value for 7, and was 0.54 eV off on average (8% of the insulator's calculated gap), mostly too low. That missed our marks, but beat predicting no change between like cases. Against 36 measured valence offsets at insulators, HSE06 was 0.73 eV off on average (36% of their size), mostly too low. That missed our marks, but beat predicting no change between like cases. HSE06's isotropic hyperfine couplings were a median of 22% from 9 measured ones. That missed our marks, but beat predicting no change between like cases. A 4×4 k-mesh moved r²SCAN's formation energies of seven defects by up to 0.03 eV (about 1%) in a stack on Si that is 12 Å wide, and a Si vacancy's by 0.18 eV (about 5%) in one of 11 Å. The search for forms had one round unless the method says two, and it can miss a lower one, above all in a glass. After one round, a harder search put some charge over 0.1 eV lower in r²SCAN in 18 of 70 random defects, by 0.55 eV on average (19% of those formation energies) and up to 1.3. After two, a third round did so in 8 of 50 others, by 0.47 eV on average (23% of those formation energies) and up to 1.0. A state with fewer than two unpaired electrons had our DFT code's light search for lower electronic states, and its standard one lowered none of 180 such states. In 139 defects, VASP's r²SCAN levels on the same structures differed by 0.02 eV on average (0.8% of the first layer's HSE06 gap). In 73 cases drawn at random, a wider search from another seed found a passivated form over 0.1 eV lower in r²SCAN for 21, by up to 3.44 eV (74% of its binding energy). In 69 cases, VASP's r²SCAN binding energy on the same structures differed by 0.03 eV on average (0.5%).", "notes": ["The lone interstitial: In HSE06's charge +1 it brings the new bonds Si55–F209 and Si64–F209. In HSE06's charge −1 it brings the new bond Si40–F209.", "Bare: Other charges were tried only in r²SCAN, which gave none that HSE06 took up. This cell can't show a shallow level.", "With the passivant: In HSE06 these atoms have left their sites in the clean stack, by up to 1.7 Å: in charge +2, +1 and 0, Si98. The energies and levels of such a charge include that rearrangement.", "With the passivant: The defect may have further levels in its own layer's wider gap, since a charge whose orbital lies in the bands of Si₀.₇₅Ge₀.₂₅ can't be kept on it here.", "With the passivant: At a level outside the gap of Si₀.₇₅Ge₀.₂₅, one of the two charges would in time give its carrier to those bands. It stays at the defect here, since this thin cell's gap is wider or its own atoms hold it."], "conventions": "Edges, levels and orbitals count from each functional's own valence edge of Si₀.₇₅Ge₀.₂₅, where that layer comes nearest to the bare defect, though a lone interstitial inside that layer counts from the edge at its own place. A built-in field makes that edge vary with depth, which moves any energy that changes the charge. A binding energy is what it takes to remove the passivant, and a reaction energy is negative where passivation gives energy off. An energy at an edge or at mid-gap has the Fermi level there in Si₀.₇₅Ge₀.₂₅, and each defect in its lowest held charge. Atoms keep their numbers in the clean stack, added ones follow those, and z runs across the layers. Each near atom is at its periodic image nearest the defect, so a bond may cross the cell's edge. An IAO charge is an atom's charge in our DFT code's intrinsic atomic orbitals.", "band_edges_eV": {"HSE06": {"Si₀.₇₅Ge₀.₂₅": {"valence": 0.0, "conduction": 0.91}, "amorphous SiO₂": {"valence": -3.75, "conduction": 3.72}}, "HISS": {"Si₀.₇₅Ge₀.₂₅": {"valence": 0.0, "conduction": 1.17}, "amorphous SiO₂": {"valence": -4.27, "conduction": 4.27}}, "TASK": {"Si₀.₇₅Ge₀.₂₅": {"valence": 0.0, "conduction": 0.84}, "amorphous SiO₂": {"valence": -3.57, "conduction": 4.93}}, "r²SCAN": {"Si₀.₇₅Ge₀.₂₅": {"valence": 0.0, "conduction": 0.57}, "amorphous SiO₂": {"valence": -3.15, "conduction": 3.21}}, "G₀W₀ from HSE06, in the bulk crystal, on HSE06's scale, with no like correction to the defect's levels": {"known_error": "G₀W₀'s edges aren't shown to be better than the hybrids'. It has no vertex terms or vibrations, its gap of Si is 1.41 eV, or 26% over the 1.12 measured at room temperature, and a start from r²SCAN made seven crystals' gaps 6 to 15% narrower.", "Si₀.₇₅Ge₀.₂₅": {"valence": -0.55, "conduction": 0.63}}}, "binding_energy_eV": {"against 2 free F atoms": {"with both in charge 0": {"HSE06": 9.72, "HISS": 9.91, "r²SCAN": 10.28}, "at the valence edge": {"HSE06": 9.72, "HISS": 9.91, "r²SCAN": 10.28}, "at mid-gap": {"HSE06": 9.72, "HISS": 9.91, "r²SCAN": 10.28}, "at the conduction edge": {"HSE06": 9.72, "HISS": 9.91, "r²SCAN": 10.28}}, "against 2 separate atoms of interstitial F, as found at one place 8.4 Å into the Si₀.₇₅Ge₀.₂₅": {"at the valence edge, where HSE06 gives that the charge +1": {"HSE06": 3.68, "r²SCAN": 4.22}, "at mid-gap, where HSE06 gives that the charge +1": {"HSE06": 4.59, "r²SCAN": 4.79}, "at the conduction edge, where HSE06 gives that the charge −1": {"HSE06": 4.12, "r²SCAN": 4.44}}}, "reaction_energy_at_mid-gap_eV": {"exchanging atoms with F₂ molecules": {"HSE06": -8.16, "HISS": -8.62, "r²SCAN": -8.57}, "from 2 HF, giving off H₂": {"HSE06": -2.35, "HISS": -2.53, "r²SCAN": -2.93}}, "effect on the gap of Si₀.₇₅Ge₀.₂₅": {"bare, it is neutral across the gap; with the passivant, it is neutral across the gap": ["HSE06", "HISS", "TASK", "r²SCAN"]}, "lowest_held_charges_as_the_Fermi_level_rises_through_that_gap": {"bare": {"HSE06": ["0"], "HISS": ["0"], "TASK": ["0"], "r²SCAN": ["0"]}, "passivated": {"HSE06": ["0"], "HISS": ["0"], "TASK": ["0"], "r²SCAN": ["0"]}}, "charge_transition_levels_eV": {"bare": "No deep level was found.", "passivated": {"+2/+1, which are never the lowest together in HSE06": {"HSE06": -0.04, "HISS": 0.05, "TASK": -0.3, "r²SCAN": -0.21}, "+2/0": {"HSE06": -0.74, "HISS": -0.61, "TASK": -1.22, "r²SCAN": -0.95}, "+1/0, which are never the lowest together in HSE06": {"HSE06": -1.44, "HISS": -1.28, "TASK": -2.13, "r²SCAN": -1.68}}}, "agreement_of_the_functionals": {"spread_of_the_binding_energy_at_mid-gap": "0.56 eV, or 6% of HSE06's binding energy", "all_give_the_reaction_with_the_elements_one_sign": true}, "bare_at_mid-gap_in_HSE06": [{"charge": "0", "net_spin_moment_mu_B": 0, "atoms": [{"atom": "Si99", "bonds_angstrom": {"O190": 1.657, "Si92": 2.364, "Ge91": 2.4, "Si98": 2.597}, "bond_angles_degrees": [99.2, 102.8, 105.1, 107.9, 111.4, 128.0], "iao_charge": 0.58, "iao_charge_in_the_clean_stack": 1.11}, {"atom": "Si98", "bonds_angstrom": {"O203": 1.659, "Ge95": 2.323, "Si90": 2.325, "Si99": 2.597}, "bond_angles_degrees": [97.2, 101.6, 107.9, 109.1, 111.8, 129.1], "iao_charge": 0.58, "iao_charge_in_the_clean_stack": 1.08}], "distances_across_the_defect_angstrom": {"Si99–Si98": 2.6}, "new_bonds_angstrom": {"Si98–Si99": 2.6}, "largest_move_of_a_host_atom_angstrom": {"within 5 Å": 0.28, "beyond": 0.21}, "included_correction_for_periodic_images_eV": 0.0}], "passivated_in_HSE06": [{"charge": "+2", "net_spin_moment_mu_B": 0, "atoms": [{"atom": "F209", "bonds_angstrom": {"Si98": 1.576}, "iao_charge": -0.52}, {"atom": "F210", "bonds_angstrom": {"Si90": 1.662}, "iao_charge": -0.53}, {"atom": "Si99", "bonds_angstrom": {"O190": 1.635, "Si92": 2.363, "Ge91": 2.382, "Si98": 2.487}, "bond_angles_degrees": [104.0, 104.2, 107.1, 107.7, 111.2, 121.5], "iao_charge": 0.58, "iao_charge_in_the_clean_stack": 1.11}, {"atom": "Si98", "bonds_angstrom": {"F209": 1.576, "O203": 1.629, "O108": 1.797, "Si99": 2.487}, "bond_angles_degrees": [95.3, 98.5, 106.6, 107.8, 109.5, 132.7], "iao_charge": 1.43, "iao_charge_in_the_clean_stack": 1.08}, {"atom": "Si90", "bonds_angstrom": {"F210": 1.662, "O108": 1.806, "Si81": 2.318, "Si82": 2.336}, "bond_angles_degrees": [87.2, 98.6, 101.3, 110.2, 117.5, 129.3], "iao_charge": 0.94, "iao_charge_in_the_clean_stack": 0.47}, {"atom": "Ge95", "bonds_angstrom": {"Si84": 2.414, "Si85": 2.418, "Ge103": 2.47}, "bond_angles_degrees": [108.1, 117.4, 129.0], "iao_charge": 0.25, "iao_charge_in_the_clean_stack": -0.18}], "distances_across_the_defect_angstrom": {"Si99–Si98": 2.49}, "new_bonds_angstrom": {"Si90–F210": 1.66, "Si98–Si99": 2.49, "Si98–O108": 1.8, "Si98–F209": 1.58}, "broken_bonds_angstrom": {"Si90–Si98": 2.97, "Ge95–Si98": 3.86}, "largest_move_of_a_host_atom_angstrom": {"within 5 Å": 1.44, "beyond": 0.29}, "localised_orbitals": [{"eV": 0.0, "spin": "both", "filling": 0.0, "share_on_the_near_atoms": 0.59, "largest_shares": {"Ge95": 0.4}}], "included_correction_for_periodic_images_eV": 0.19}, {"charge": "+1", "net_spin_moment_mu_B": 1, "atoms": [{"atom": "F209", "bonds_angstrom": {"Si98": 1.584}, "iao_charge": -0.53}, {"atom": "F210", "bonds_angstrom": {"Si90": 1.656}, "iao_charge": -0.54}, {"atom": "Si99", "bonds_angstrom": {"O190": 1.64, "Si92": 2.361, "Ge91": 2.383, "Si98": 2.479}, "bond_angles_degrees": [103.6, 104.6, 106.9, 107.5, 111.0, 122.1], "iao_charge": 0.57, "iao_charge_in_the_clean_stack": 1.11}, {"atom": "Si98", "bonds_angstrom": {"F209": 1.584, "O203": 1.621, "O108": 1.792, "Si99": 2.479}, "bond_angles_degrees": [94.5, 96.1, 107.2, 107.5, 108.0, 135.4], "iao_charge": 1.43, "iao_charge_in_the_clean_stack": 1.08}, {"atom": "Ge95", "bonds_angstrom": {"Si84": 2.385, "Si85": 2.399, "Ge103": 2.466}, "bond_angles_degrees": [105.3, 116.2, 126.3], "iao_charge": -0.06, "iao_charge_in_the_clean_stack": -0.18}, {"atom": "Si90", "bonds_angstrom": {"F210": 1.656, "O108": 1.815, "Si81": 2.32, "Si82": 2.336}, "bond_angles_degrees": [85.0, 97.0, 98.7, 110.2, 117.2, 131.5], "iao_charge": 0.94, "iao_charge_in_the_clean_stack": 0.47}], "distances_across_the_defect_angstrom": {"Si99–Si98": 2.48}, "new_bonds_angstrom": {"Si90–F210": 1.66, "Si98–Si99": 2.48, "Si98–O108": 1.79, "Si98–F209": 1.58}, "broken_bonds_angstrom": {"Si90–Si98": 2.99, "Ge95–Si98": 3.75}, "largest_move_of_a_host_atom_angstrom": {"within 5 Å": 1.45, "beyond": 0.23}, "hirshfeld_spins": {"Ge95": 0.5}, "hyperfine_couplings_MHz": [{"atom": "F210", "isotope": "F-19", "isotropic": 399.5, "principal_values": [382.7, 383.3, 432.5]}, {"atom": "Ge95", "isotope": "Ge-73", "isotropic": -89.6, "principal_values": [-147.3, -61.2, -60.3]}, {"atom": "Si80", "isotope": "Si-29", "isotropic": -43.2, "principal_values": [-48.5, -41.4, -39.7]}, {"atom": "Si96", "isotope": "Si-29", "isotropic": -25.7, "principal_values": [-30.9, -24.7, -21.3]}], "localised_orbitals": [{"eV": -0.26, "spin": "up", "filling": 1.0, "share_on_the_near_atoms": 0.6, "largest_shares": {"Ge95": 0.41}}], "included_correction_for_periodic_images_eV": 0.08}, {"charge": "0", "net_spin_moment_mu_B": 0, "atoms": [{"atom": "F209", "bonds_angstrom": {"Si98": 1.589}, "iao_charge": -0.53}, {"atom": "F210", "bonds_angstrom": {"Si99": 1.611}, "iao_charge": -0.54}, {"atom": "Si99", "bonds_angstrom": {"F210": 1.611, "O190": 1.619, "Si92": 2.322, "Ge91": 2.364}, "bond_angles_degrees": [90.7, 105.9, 107.5, 111.2, 116.0, 124.8], "iao_charge": 1.12, "iao_charge_in_the_clean_stack": 1.11}, {"atom": "Si98", "bonds_angstrom": {"F209": 1.589, "O203": 1.618, "O108": 1.629, "Si90": 2.333}, "bond_angles_degrees": [98.6, 99.3, 106.3, 107.7, 120.7, 126.1], "iao_charge": 1.52, "iao_charge_in_the_clean_stack": 1.08}, {"atom": "Si90", "bonds_angstrom": {"Si98": 2.333, "Si81": 2.378, "Si82": 2.415, "Ge95": 2.571}, "bond_angles_degrees": [96.4, 101.4, 110.1, 112.7, 117.2, 119.3], "iao_charge": -0.09, "iao_charge_in_the_clean_stack": 0.47}, {"atom": "O108", "bonds_angstrom": {"Si98": 1.629, "Si97": 1.637}, "bond_angles_degrees": [124.4], "iao_charge": -0.9, "iao_charge_in_the_clean_stack": -0.89}, {"atom": "Ge95", "bonds_angstrom": {"Si84": 2.403, "Si85": 2.412, "Si90": 2.571, "Ge103": 2.641}, "bond_angles_degrees": [95.2, 97.9, 102.9, 108.0, 111.8, 139.6], "iao_charge": -0.02, "iao_charge_in_the_clean_stack": -0.18}], "distances_across_the_defect_angstrom": {"Si99–Si98": 3.9}, "new_bonds_angstrom": {"Si90–Ge95": 2.57, "Si98–O108": 1.63, "Si98–F209": 1.59, "Si99–F210": 1.61}, "broken_bonds_angstrom": {"Si90–O108": 3.23, "Ge95–Si98": 3.66}, "largest_move_of_a_host_atom_angstrom": {"within 5 Å": 1.75, "beyond": 0.26}, "included_correction_for_periodic_images_eV": 0.0, "near_atoms_angstrom": {"F210": [0.23, 0.78, -0.57], "F209": [-0.36, -0.95, 0.91], "Si98": [0.39, -1.99, -0.01], "Si99": [-1.18, 1.43, -1.01], "O190": [-1.94, 1.84, 0.36], "O203": [1.95, -1.95, 0.43], "Si90": [0.65, -1.85, -2.33], "O200": [1.68, 2.04, 1.72], "O108": [-0.53, -3.3, 0.3], "Ge95": [2.51, -0.07, -2.3], "Ge91": [-2.63, 0.01, -2.23], "Si92": [-0.08, 2.91, -2.42], "Si105": [2.34, 3.04, 0.6], "O166": [-1.39, -0.65, 3.74], "Si81": [-1.2, -1.21, -3.67], "Ge103": [3.78, 1.49, -0.58], "Si97": [-2.02, -3.55, -0.31], "Si84": [1.34, 1.5, -3.68], "O157": [0.34, -2.6, 3.31], "Si100": [1.09, 4.25, -0.93], "Si124": [-1.16, -2.26, 3.85], "O177": [-2.26, -3.0, 2.95], "Si82": [1.42, -3.83, -3.48], "Si85": [4.17, -1.3, -3.54]}}], "higher_forms_with_the_passivant": {"charge +2": {"r²SCAN": [{"eV_higher": 0.22, "net_spin_moment_mu_B": 0, "new_bonds_angstrom": {"Si90–O107": 1.88, "Si90–F210": 2.04, "Si98–F209": 1.69, "Si98–F210": 1.64, "Si99–F209": 1.99}, "broken_bonds_angstrom": {"Si90–Si98": 3.45}}, {"eV_higher": 0.34, "net_spin_moment_mu_B": 0, "new_bonds_angstrom": {"Si90–O107": 1.82, "Si98–O108": 1.84, "Si98–F209": 1.58, "Si98–F210": 2.09, "Si99–F210": 1.64}, "broken_bonds_angstrom": {"Si90–Si98": 3.1}}]}, "charge +1": {"r²SCAN": [{"eV_higher": 0.31, "net_spin_moment_mu_B": 1, "new_bonds_angstrom": {"Si90–O107": 1.94, "Si90–F210": 1.95, "Si98–F209": 1.58, "Si98–F210": 1.66}, "broken_bonds_angstrom": {"Si90–Si98": 3.39}}]}, "charge 0": {"r²SCAN": [{"eV_higher": 0.33, "net_spin_moment_mu_B": 0, "new_bonds_angstrom": {"Si98–F210": 1.61, "Si99–F209": 1.6}}, {"eV_higher": 0.53, "net_spin_moment_mu_B": 0, "new_bonds_angstrom": {"Si98–F209": 1.65, "Si99–F210": 1.62}}, {"eV_higher": 1.42, "net_spin_moment_mu_B": 0, "new_bonds_angstrom": {"Si90–F210": 1.65, "Si98–Si99": 2.56, "Si98–F209": 1.61}, "broken_bonds_angstrom": {"Si90–Si98": 3.39}}, {"eV_higher": 2.12, "net_spin_moment_mu_B": 0, "new_bonds_angstrom": {"Si90–F210": 1.65, "Si98–Si99": 2.49, "Si98–O108": 1.79, "Si98–F209": 1.6}, "broken_bonds_angstrom": {"Si90–Si98": 3.06, "Ge95–Si98": 3.38}}]}}, "charges_tried_and_not_held_with_the_passivant": {"r²SCAN": {"−1": "an electron lay in the stack's own empty states, wholly or in part", "−2": "an electron lay in the stack's own empty states, wholly or in part"}}, "run_times": ["r²SCAN relaxation in our DFT code, 12 runs (207 to 208 atoms): 37 to 390 s each on 16 vCPUs (AMD EPYC, Intel Xeon).", "search of the defect's forms with the learned potential PET-MAD, 6 runs (207 to 209 atoms): 164 to 572 s each on 16 vCPUs (AMD EPYC, Intel Xeon).", "r²SCAN single point with a search for lower states in our DFT code, 2 runs (207 to 208 atoms): 97 to 102 s each on 16 vCPUs (AMD EPYC).", "r²SCAN rough single points on the proposed forms in our DFT code, 17 runs (207 to 209 atoms): 44 to 106 s each on 16 vCPUs (AMD EPYC, AMD EPYC 9755, Intel Xeon 6975P-C).", "relaxations with a learned potential, and not DFT, 11 runs (207 to 209 atoms): 5 to 13 s each on one shared H100.", "HSE06 relaxation in our DFT code (208 atoms): 221 s on 16 vCPUs (AMD EPYC).", "HSE06 single point with a search for lower states in our DFT code, 6 runs (208 to 209 atoms): 29 to 36 s each on one H100.", "HSE06 relaxation in our DFT code (207 atoms): 17 s on one H200.", "HSE06 single point with a search for lower states in our DFT code (207 atoms): 34 s on one H200.", "HISS single point with a search for lower states in our DFT code, 2 runs (207 to 208 atoms): 49 to 58 s each on one H200.", "TASK single point with a search for lower states in our DFT code, 2 runs (207 to 208 atoms): 91 to 122 s each on 16 vCPUs (AMD EPYC, Intel Xeon).", "r²SCAN relaxation in our DFT code, 50 runs (208 to 209 atoms): 10 to 24 s each on one H100.", "r²SCAN single point with a search for lower states in our DFT code, 7 runs (209 atoms): 11 to 19 s each on one H100.", "HSE06 relaxation in our DFT code, 8 runs (209 atoms): 14 to 35 s each on one H100.", "HISS single point with a search for lower states in our DFT code, 3 runs (209 atoms): 45 to 51 s each on one H100.", "TASK single point with a search for lower states in our DFT code, 3 runs (209 atoms): 11 to 13 s each on one H100."]}